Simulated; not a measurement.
{"formula": "Zn2AsCl", "space_group": "I-42d", "property": "band gap", "method": {"name": "HSE06, without phonons or spin–orbit coupling, but for the values that name the coupling", "program": "dft", "known_error": "In our tests on 150 semiconductors to which it gave 1 to 4 eV, HSE06 missed the measured gap by 0.3 eV on average, and was up to about 1 eV too narrow in ionic ones."}, "notes": ["HSE06's band edges were sought on its k-mesh, at points where the ground state's bands lie at or near their edges, and where its own levels pointed to a narrower gap. So a place that symmetry doesn't fix is usually taken from those bands, and is only rough.", "Coordinates of k are in the reciprocal axes of the conventional cell."], "values": {"band_gap_eV": 2.26, "gap_type": "indirect", "valence_top_at": "near k = (0.39, 0.39, 0)", "conduction_bottom_at": "Γ", "least_direct_gap_eV": 2.4, "least_direct_gap_at": "Γ", "band_gap_with_spin_orbit_eV": 2.24}, "structure": {"cell": {"a": 5.624, "c": 11.784}, "sites": [["Zn", "8d", 0.2109, 0.25, 0.125], ["As", "4a", 0, 0, 0], ["Cl", "4b", 0, 0, 0.5]], "relaxed_in": "r²SCAN", "starting_structure": "a calculated one from the Alexandria database"}, "ground_state": {"method": "r²SCAN", "program": "dft", "energy_above_hull_meV_per_atom": 36, "band_gap_eV": 1.77, "magnetic_order": "none"}, "notes_on_the_results": {"notes": ["The gap with spin–orbit coupling is HSE06's, less the 0.02 eV that the coupling takes from the gap in r²SCAN on this structure."]}, "run_times": {"this_property": ["HSE06 single point with band energies (8 atoms, 75 k-points, bands at 6 k-points): 19 s on 16 vCPUs (Intel Xeon).", "r²SCAN+SOC single point with band energies (8 atoms, 75 k-points, with a search for the band edges over many further k-points): 24 s on 16 vCPUs (Intel Xeon).", "Together these used 11 vCPU-minutes.", "Of these, the runs added for a study of the band edges with spin–orbit coupling (methods run: r²SCAN+SOC) used 6.4 vCPU-minutes.", "A calculation may also rest on runs that weren't added for it."]}}